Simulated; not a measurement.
{"material": "amorphous Al₀.₆Zr₀.₄O₁.₇ on monolayer MoSe₂", "family": "amorphous insulators on monolayer channels", "design": {"channel": "MoSe2", "host": "Al", "guest": "Zr", "share": 0.4, "nitrogen": 0}, "what": "one periodic stack of amorphous Al₀.₆Zr₀.₄O₁.₇ and monolayer MoSe₂, with two interfaces", "formula": "Al30Mo12Zr20H8O89Se24", "method": "A stack is periodic, with one perfect trigonal prismatic sheet of 12 formula units between the two faces of a film of the insulator. The film was melted and quenched alone by the learned potential PET-MAD, with every mass set to 25 u, and four hydrogens on each face, which extra anions balance (two H₂O in an oxide). Restraints kept it within 21 Å, the anions apart, and each hydrogen on an anion near its face. That potential, with D3's dispersion, laid the sheet on the film and set the stack's height. Then r²SCAN+rVV10 relaxed its atoms for up to about eight steps at Γ, and r²SCAN at one other k-point lined up the sheet and the film's middle by the potentials at their atoms. The insulator's edges are medians over 6 cells of the glass alone, which PET-MAD quenched and r²SCAN relaxed. They are from PBE0 with 1/ε∞ of exact exchange, in one snapshot of PET-MAD's zero-point and 300 K vibrations. The sheet is cut from the 2H crystal, as r²SCAN+rVV10 relaxes that. Its edges are the free sheet's in HSE06, each moved as spin–orbit coupling moves r²SCAN's. The code is our DFT code, but for the crystal, the spin–orbit shifts and the glass's ε∞, which are VASP's.", "check_against_measurements": {"summary": "This method failed its check, against 20 barriers for holes by photoemission on MoS₂ and WS₂ of one or more layers. A change of insulator was 1.31 eV off (root mean square), where 0.5 was allowed and predicting no change gives 1.28. The values were 1.0 eV off, and the worst, one each of TiO₂ and ZnO, 2.5 eV. Three changes of channel on silica were 0.95 eV off, against 0.57. Six conduction edges by internal photoemission were from 0.4 eV too low to 1.4 eV too high. These figures are from before hydrogen was tethered to the anions in the melt. The channel's gap, which the barrier for electrons subtracts, is unchecked, as are the density, the permittivity and the bonds.", "properties": {}}, "caveats": ["The barriers rest on the dipoles of the film's faces, which the potential and the assumed amount of hydrogen set, and the standard errors leave that out. The potential feels no long-range field, and nothing keeps a film unpolarised. So a stack's barriers are for the film's middle, between faces whose own can differ by 2 eV. An insulator that is grown on a sheet may meet it quite differently, and its screening of the sheet's gap isn't included.", "A stack has a gap if r²SCAN gives it over 0.3 eV at its one k-point. The others are averaged in, and the mean is unsound if they are the majority.", "By our own rule, a cell is partly crystallised if its cations' strongest Bragg peak is over half a perfect crystal's. Glassy ones have 0.15 to 0.4 of it, and some lie between.", "The hybrid's gaps of these glasses can miss those of real films by about 2 eV either way. Silica's is 9.9 eV against a measured 8.9 (Afanas'ev and Stesmans, 2000).", "The quick quench leaves defects in some films, such as molecules of water, or silicon with under four anions."], "this_stack": {"electron_barrier_ev": 1.91, "hole_barrier_ev": 2.928, "r2scan_gap_at_one_k_point_ev": 1.986}, "mean_of_all_stacks": {"electron_barrier_ev": 1.943, "hole_barrier_ev": 2.895, "percent_with_a_gap": 100.0}, "partly_crystallised": false, "strongest_bragg_peak_of_the_cations": 0.202, "closest_pair_across_without_hydrogen": {"atoms": "Se–O", "angstrom": 2.91}, "hydrogens_on_no_anion": 0, "oxygens_with_two_or_more_hydrogens": 0, "quench_ps": 14.7, "structure_from_learned_potential": {"lattice_angstrom": [[11.46, 0.0, 0.0], [-5.73, 9.924, 0.0], [0.0, 0.0, 24.758]], "sites_fractional": [["Mo", 0.1751, 0.6736, 0.0619], ["Se", 0.8431, 0.3406, 0.9948], ["Se", 0.8414, 0.3408, 0.1283], ["Mo", 0.3422, 0.01, 0.0618], ["Se", 0.0092, 0.6745, 0.9946], ["Se", 0.0078, 0.6746, 0.1279], ["Mo", 0.1751, 0.1745, 0.0628], ["Se", 0.8427, 0.8419, 0.9936], ["Se", 0.8413, 0.8405, 0.1271], ["Mo", 0.3415, 0.509, 0.0631], ["Se", 0.0107, 0.1753, 0.995], ["Se", 0.0077, 0.173, 0.129], ["Mo", 0.5099, 0.8422, 0.0609], ["Se", 0.1758, 0.5072, 0.9955], ["Se", 0.1743, 0.5084, 0.1296], ["Mo", 0.511, 0.3426, 0.0626], ["Se", 0.1757, 0.01, 0.9949], ["Se", 0.1745, 0.007, 0.1293], ["Mo", 0.676, 0.674, 0.0605], ["Se", 0.3437, 0.3439, 0.9982], ["Se", 0.3425, 0.3416, 0.1297], ["Mo", 0.8423, 0.0081, 0.0613], ["Se", 0.5071, 0.6734, 0.9946], ["Se", 0.5118, 0.6762, 0.1274], ["Mo", 0.6753, 0.1747, 0.0616], ["Se", 0.3414, 0.8419, 0.9948], ["Se", 0.3427, 0.843, 0.1272], ["Mo", 0.8414, 0.5071, 0.0614], ["Se", 0.5088, 0.176, 0.9948], ["Se", 0.5092, 0.1751, 0.1287], ["Mo", 0.0087, 0.8419, 0.0613], ["Se", 0.6753, 0.5066, 0.994], ["Se", 0.6775, 0.51, 0.1288], ["Mo", 0.0093, 0.3406, 0.0623], ["Se", 0.6761, 0.0088, 0.9942], ["Se", 0.6752, 0.0076, 0.1282], ["Zr", 0.3594, 0.5623, 0.4121], ["O", 0.7872, 0.3848, 0.5463], ["O", 0.5132, 0.7129, 0.3625], ["Zr", 0.7545, 0.5438, 0.5934], ["Al", 0.1228, 0.1005, 0.3482], ["O", 0.7302, 0.9088, 0.7742], ["O", 0.3985, 0.3398, 0.6748], ["O", 0.4291, 0.1476, 0.4655], ["O", 0.876, 0.1594, 0.6404], ["Al", 0.3454, 0.2185, 0.8375], ["O", 0.2382, 0.2623, 0.3155], ["O", 0.6749, 0.1307, 0.4944], ["O", 0.3538, 0.5762, 0.5849], ["Al", 0.3443, 0.8678, 0.2544], ["O", 0.7272, 0.9391, 0.544], ["Zr", 0.8248, 0.1256, 0.3229], ["Al", 0.8245, 0.44, 0.4178], ["O", 0.4219, 0.0958, 0.6633], ["O", 0.35, 0.801, 0.3194], ["Al", 0.0272, 0.7018, 0.2635], ["Al", 0.2987, 0.8229, 0.3821], ["O", 0.8614, 0.6878, 0.2692], ["O", 0.3189, 0.7743, 0.8048], ["O", 0.0612, 0.6732, 0.3346], ["Zr", 0.8048, 0.2916, 0.6219], ["O", 0.977, 0.8532, 0.4653], ["O", 0.2324, 0.8986, 0.499], ["O", 0.1653, 0.3598, 0.6829], ["O", 0.4189, 0.7541, 0.2384], ["O", 0.7998, 0.7363, 0.3628], ["O", 0.537, 0.9806, 0.7224], ["Zr", 0.5802, 0.2693, 0.5176], ["Al", 0.3105, 0.7148, 0.5904], ["O", 0.9693, 0.1598, 0.4763], ["O", 0.1957, 0.134, 0.4132], ["O", 0.4586, 0.4558, 0.3895], ["Zr", 0.7401, 0.0241, 0.7115], ["O", 0.1345, 0.2117, 0.603], ["Zr", 0.4625, 0.5063, 0.5363], ["O", 0.1972, 0.897, 0.3983], ["Al", 0.8411, 0.203, 0.4616], ["Zr", 0.44, 0.3658, 0.3248], ["O", 0.2429, 0.2217, 0.8873], ["O", 0.8178, 0.4597, 0.3476], ["O", 0.6416, 0.3542, 0.6283], ["O", 0.8935, 0.4944, 0.6404], ["Al", 0.6888, 0.8021, 0.3759], ["Zr", 0.9886, 0.5214, 0.5172], ["O", 0.5161, 0.3361, 0.8388], ["Al", 0.0067, 0.272, 0.7994], ["O", 0.2667, 0.5221, 0.3326], ["Zr", 0.3258, 0.3906, 0.7354], ["O", 0.6124, 0.1046, 0.595], ["O", 0.6489, 0.1474, 0.3208], ["Zr", 0.147, 0.6035, 0.7945], ["O", 0.097, 0.009, 0.6999], ["Al", 0.251, 0.0331, 0.4521], ["O", 0.8456, 0.1557, 0.2435], ["O", 0.994, 0.3573, 0.3293], ["O", 0.0019, 0.3817, 0.5692], ["Zr", 0.1725, 0.4142, 0.6041], ["Al", 0.2493, 0.9453, 0.657], ["O", 0.1756, 0.5941, 0.6369], ["O", 0.078, 0.7903, 0.6481], ["Al", 0.4068, 0.6688, 0.3029], ["O", 0.4589, 0.1974, 0.3452], ["O", 0.159, 0.4329, 0.7889], ["O", 0.4441, 0.8468, 0.5373], ["O", 0.1908, 0.6655, 0.5331], ["O", 0.9961, 0.2016, 0.8612], ["Zr", 0.4029, 0.9642, 0.7795], ["O", 0.4384, 0.041, 0.2464], ["O", 0.6183, 0.6341, 0.587], ["O", 0.8189, 0.7074, 0.6424], ["O", 0.7595, 0.6405, 0.8263], ["O", 0.4774, 0.5508, 0.277], ["Al", 0.3175, 0.8051, 0.4872], ["O", 0.9384, 0.6542, 0.551], ["Al", 0.4685, 0.2573, 0.6404], ["O", 0.9049, 0.7485, 0.7441], ["O", 0.6628, 0.3247, 0.4384], ["O", 0.7376, 0.4485, 0.7678], ["O", 0.5843, 0.1663, 0.7995], ["O", 0.9156, 0.8949, 0.5655], ["Al", 0.5058, 0.9944, 0.6505], ["Zr", 0.7341, 0.8291, 0.61], ["Al", 0.8945, 0.6057, 0.7799], ["O", 0.9296, 0.5162, 0.2542], ["Zr", 0.0321, 0.1424, 0.6734], ["Zr", 0.8435, 0.8366, 0.8011], ["O", 0.2755, 0.6925, 0.4293], ["O", 0.0322, 0.9279, 0.3324], ["Al", 0.9797, 0.4959, 0.3203], ["Al", 0.9565, 0.8337, 0.681], ["Zr", 0.9851, 0.7693, 0.3938], ["O", 0.4403, 0.9412, 0.4224], ["Al", 0.5391, 0.1811, 0.2847], ["O", 0.153, 0.0788, 0.5061], ["O", 0.3434, 0.8589, 0.6322], ["O", 0.1873, 0.3701, 0.418], ["O", 0.6076, 0.3689, 0.2713], ["O", 0.032, 0.6045, 0.7335], ["Al", 0.7281, 0.2903, 0.7631], ["O", 0.9469, 0.1609, 0.7438], ["O", 0.7619, 0.1426, 0.4001], ["Al", 0.1374, 0.343, 0.3466], ["O", 0.7641, 0.9214, 0.3217], ["Al", 0.1758, 0.0248, 0.7677], ["O", 0.9961, 0.5967, 0.8333], ["Al", 0.608, 0.993, 0.5414], ["O", 0.497, 0.5141, 0.7697], ["Al", 0.157, 0.2325, 0.4633], ["Al", 0.2384, 0.1699, 0.5644], ["O", 0.2476, 0.9291, 0.7322], ["Zr", 0.5687, 0.1328, 0.4016], ["O", 0.6154, 0.4609, 0.5237], ["O", 0.4731, 0.6172, 0.4782], ["Al", 0.6162, 0.4859, 0.8034], ["Al", 0.7752, 0.5042, 0.2815], ["O", 0.744, 0.2238, 0.7027], ["O", 0.7397, 0.8787, 0.4381], ["O", 0.266, 0.3383, 0.5205], ["O", 0.6211, 0.9042, 0.6458], ["Zr", 0.072, 0.8613, 0.5472], ["O", 0.3123, 0.0546, 0.8204], ["O", 0.2012, 0.0113, 0.5989], ["O", 0.8602, 0.9341, 0.6762], ["O", 0.0321, 0.9599, 0.8101], ["O", 0.4165, 0.2494, 0.571], ["O", 0.178, 0.8001, 0.2338], ["O", 0.9359, 0.6013, 0.4429], ["O", 0.2566, 0.215, 0.774], ["Al", 0.0503, 0.6234, 0.6629], ["O", 0.8748, 0.3202, 0.8028], ["Zr", 0.8797, 0.9557, 0.4906], ["O", 0.0074, 0.158, 0.352], ["O", 0.9183, 0.9363, 0.2353], ["O", 0.9217, 0.3792, 0.4544], ["Al", 0.8718, 0.8481, 0.2966], ["H", 0.5068, 0.5585, 0.24], ["H", 0.4513, 0.7379, 0.2049], ["H", 0.8665, 0.2322, 0.2212], ["H", 0.8941, 0.0044, 0.2291], ["H", 0.074, 0.1957, 0.8727], ["H", 0.5579, 0.2222, 0.8221], ["H", 0.2806, 0.2966, 0.9118], ["H", 0.8857, 0.3751, 0.8343]]}, "structure_after_r2scan": {"lattice_angstrom": [[11.46, 0.0, 0.0], [-5.73, 9.924, 0.0], [0.0, 0.0, 24.758]], "sites_fractional": [["Mo", 0.2008, 0.6878, 0.0575], ["Se", 0.8694, 0.3539, 0.9901], ["Se", 0.8678, 0.3546, 0.1242], ["Mo", 0.3682, 0.0235, 0.0577], ["Se", 0.0355, 0.6883, 0.9896], ["Se", 0.0332, 0.6874, 0.1238], ["Mo", 0.2017, 0.1874, 0.0588], ["Se", 0.8689, 0.8553, 0.9894], ["Se", 0.8684, 0.8531, 0.1237], ["Mo", 0.368, 0.5231, 0.0589], ["Se", 0.0364, 0.188, 0.9914], ["Se", 0.0343, 0.1868, 0.1254], ["Mo", 0.5358, 0.8562, 0.0573], ["Se", 0.2019, 0.5211, 0.9907], ["Se", 0.2006, 0.5222, 0.1257], ["Mo", 0.5378, 0.3563, 0.0582], ["Se", 0.2024, 0.0235, 0.9903], ["Se", 0.2008, 0.02, 0.1257], ["Mo", 0.7027, 0.6877, 0.0566], ["Se", 0.3703, 0.3575, 0.9935], ["Se", 0.3699, 0.3557, 0.1258], ["Mo", 0.8681, 0.0208, 0.0576], ["Se", 0.534, 0.688, 0.9906], ["Se", 0.5379, 0.6898, 0.1244], ["Mo", 0.7016, 0.1874, 0.0573], ["Se", 0.3681, 0.8561, 0.9905], ["Se", 0.3677, 0.8566, 0.1236], ["Mo", 0.8684, 0.5215, 0.0567], ["Se", 0.5353, 0.1893, 0.9904], ["Se", 0.5364, 0.1891, 0.1249], ["Mo", 0.0358, 0.8553, 0.0569], ["Se", 0.7019, 0.5208, 0.9895], ["Se", 0.7044, 0.5233, 0.1248], ["Mo", 0.0358, 0.3545, 0.058], ["Se", 0.7022, 0.0215, 0.99], ["Se", 0.7018, 0.0214, 0.1249], ["Zr", 0.3625, 0.5665, 0.4118], ["O", 0.7756, 0.3763, 0.5493], ["O", 0.5114, 0.7182, 0.3615], ["Zr", 0.7421, 0.5334, 0.5967], ["Al", 0.1194, 0.1048, 0.3495], ["O", 0.7235, 0.8997, 0.7763], ["O", 0.3848, 0.3277, 0.6736], ["O", 0.4231, 0.1429, 0.464], ["O", 0.8649, 0.147, 0.6418], ["Al", 0.3348, 0.212, 0.8383], ["O", 0.2333, 0.2658, 0.3166], ["O", 0.6739, 0.1276, 0.4975], ["O", 0.3447, 0.5685, 0.5874], ["Al", 0.3405, 0.8694, 0.2536], ["O", 0.7162, 0.9282, 0.5455], ["Zr", 0.8251, 0.1346, 0.3218], ["Al", 0.822, 0.4431, 0.4183], ["O", 0.4111, 0.0847, 0.665], ["O", 0.3354, 0.7925, 0.3179], ["Al", 0.0238, 0.7067, 0.263], ["Al", 0.304, 0.832, 0.382], ["O", 0.8583, 0.6938, 0.2695], ["O", 0.3074, 0.7668, 0.8074], ["O", 0.0526, 0.6766, 0.3345], ["Zr", 0.7943, 0.2806, 0.6244], ["O", 0.9677, 0.8498, 0.4667], ["O", 0.2233, 0.8914, 0.4999], ["O", 0.1542, 0.3485, 0.6839], ["O", 0.4206, 0.7614, 0.2378], ["O", 0.7976, 0.7432, 0.3637], ["O", 0.5286, 0.9729, 0.7247], ["Zr", 0.5716, 0.2602, 0.5162], ["Al", 0.299, 0.7024, 0.5955], ["O", 0.9636, 0.1589, 0.4768], ["O", 0.1909, 0.1346, 0.4149], ["O", 0.4598, 0.4609, 0.3871], ["Zr", 0.7308, 0.0138, 0.714], ["O", 0.1257, 0.2007, 0.6045], ["Zr", 0.4549, 0.5012, 0.5385], ["O", 0.1947, 0.8972, 0.3998], ["Al", 0.8331, 0.1998, 0.4612], ["Zr", 0.4359, 0.3742, 0.3207], ["O", 0.231, 0.2221, 0.8857], ["O", 0.811, 0.4626, 0.3478], ["O", 0.6331, 0.3469, 0.6336], ["O", 0.8854, 0.4855, 0.6415], ["Al", 0.6872, 0.8106, 0.3755], ["Zr", 0.9714, 0.5089, 0.5212], ["O", 0.5054, 0.3285, 0.8405], ["Al", 0.9975, 0.2624, 0.8005], ["O", 0.2661, 0.524, 0.334], ["Zr", 0.3174, 0.3823, 0.7352], ["O", 0.6032, 0.0942, 0.5977], ["O", 0.6584, 0.1687, 0.3138], ["Zr", 0.1353, 0.5939, 0.7992], ["O", 0.0876, 0.9986, 0.701], ["Al", 0.2445, 0.0302, 0.4531], ["O", 0.8667, 0.1693, 0.2439], ["O", 0.9927, 0.3648, 0.3316], ["O", 0.9906, 0.3705, 0.5721], ["Zr", 0.1629, 0.4024, 0.6051], ["Al", 0.238, 0.9342, 0.659], ["O", 0.1657, 0.582, 0.6408], ["O", 0.0683, 0.7781, 0.6519], ["Al", 0.4016, 0.6724, 0.302], ["O", 0.4585, 0.2076, 0.3395], ["O", 0.1481, 0.4226, 0.7902], ["O", 0.4333, 0.8412, 0.5389], ["O", 0.177, 0.653, 0.5379], ["O", 0.9793, 0.188, 0.862], ["Zr", 0.3936, 0.9563, 0.7823], ["O", 0.4354, 0.0429, 0.2457], ["O", 0.6084, 0.6254, 0.59], ["O", 0.8103, 0.7001, 0.6444], ["O", 0.7504, 0.6308, 0.8284], ["O", 0.4704, 0.5558, 0.2746], ["Al", 0.2951, 0.7859, 0.4941], ["O", 0.9243, 0.646, 0.5524], ["Al", 0.4593, 0.2461, 0.6415], ["O", 0.8964, 0.7408, 0.7474], ["O", 0.6603, 0.3298, 0.4402], ["O", 0.7283, 0.4402, 0.7697], ["O", 0.5745, 0.1598, 0.8011], ["O", 0.9082, 0.8904, 0.567], ["Al", 0.4964, 0.9836, 0.6528], ["Zr", 0.7256, 0.821, 0.6119], ["Al", 0.8834, 0.5973, 0.7838], ["O", 0.9256, 0.521, 0.2543], ["Zr", 0.0216, 0.1314, 0.6748], ["Zr", 0.8359, 0.829, 0.8054], ["O", 0.2846, 0.7062, 0.4313], ["O", 0.03, 0.9325, 0.334], ["Al", 0.9739, 0.4999, 0.3203], ["Al", 0.9468, 0.8232, 0.6839], ["Zr", 0.9818, 0.7708, 0.3939], ["O", 0.4579, 0.9625, 0.4057], ["Al", 0.5395, 0.1914, 0.2786], ["O", 0.1463, 0.0738, 0.5072], ["O", 0.3335, 0.8475, 0.6354], ["O", 0.1887, 0.3746, 0.4201], ["O", 0.6057, 0.379, 0.2673], ["O", 0.0193, 0.5915, 0.7372], ["Al", 0.7198, 0.2828, 0.7655], ["O", 0.9389, 0.1521, 0.745], ["O", 0.7597, 0.1562, 0.3979], ["Al", 0.1343, 0.3474, 0.3487], ["O", 0.7629, 0.9288, 0.3214], ["Al", 0.1671, 0.016, 0.769], ["O", 0.9881, 0.5945, 0.8369], ["Al", 0.5998, 0.9859, 0.5424], ["O", 0.4899, 0.5046, 0.7689], ["Al", 0.152, 0.2324, 0.4646], ["Al", 0.23, 0.1583, 0.5667], ["O", 0.2392, 0.9206, 0.7343], ["Zr", 0.5694, 0.1503, 0.3931], ["O", 0.6039, 0.4511, 0.5272], ["O", 0.4676, 0.6122, 0.48], ["Al", 0.6067, 0.4774, 0.8049], ["Al", 0.772, 0.5104, 0.2805], ["O", 0.7385, 0.2165, 0.7053], ["O", 0.7366, 0.8878, 0.4379], ["O", 0.2585, 0.3338, 0.5234], ["O", 0.6116, 0.8943, 0.6485], ["Zr", 0.0586, 0.8513, 0.5474], ["O", 0.3025, 0.048, 0.8221], ["O", 0.1892, 0.9977, 0.6001], ["O", 0.8509, 0.9247, 0.6781], ["O", 0.0243, 0.9534, 0.8115], ["O", 0.408, 0.2334, 0.5719], ["O", 0.1746, 0.8025, 0.2328], ["O", 0.9342, 0.6027, 0.444], ["O", 0.248, 0.2066, 0.7737], ["Al", 0.0401, 0.6113, 0.6667], ["O", 0.8623, 0.306, 0.8061], ["Zr", 0.8733, 0.9547, 0.4922], ["O", 0.0045, 0.1633, 0.3546], ["O", 0.9184, 0.9418, 0.2358], ["O", 0.9141, 0.3776, 0.4567], ["Al", 0.8707, 0.8549, 0.2969], ["H", 0.5051, 0.5697, 0.2383], ["H", 0.4608, 0.7528, 0.205], ["H", 0.886, 0.2413, 0.2191], ["H", 0.9046, 0.0173, 0.23], ["H", 0.0575, 0.184, 0.8749], ["H", 0.5476, 0.2152, 0.8237], ["H", 0.2724, 0.294, 0.9116], ["H", 0.8556, 0.3267, 0.8436]]}, "definitions": "The barrier for holes is the channel's valence edge less the insulator's, and that for electrons is the insulator's conduction edge less the channel's. By our own rule, the glass's valence edge passes over one filled level for every 20 anions, which in oxides usually puts it 0.2 to 0.7 eV under the highest, and with nitrogen can put it further. Its conduction edge passes over up to as many empty levels that are spread over fewer than ten atoms.", "run_times": ["r²SCAN and HSE06 on the channel in our DFT code, 2 runs (3 to 12 atoms): 10 to 58 s each on 16 vCPUs (AMD EPYC).", "melt, quench and vibrations of the glass with PET-MAD, 6 runs (108 atoms): 985 to 3,198 s each on 4 vCPUs (AMD EPYC, Intel Xeon).", "r²SCAN relaxation of the glass in our DFT code, 6 runs (108 atoms): 69 to 282 s each on 16 vCPUs (AMD EPYC, Intel Xeon).", "levels of the glass in our DFT code, once with HSE06 and twice with dielectric-dependent PBE0, 6 runs (108 atoms): 236 to 320 s each on 16 vCPUs (AMD EPYC).", "melt and quench of the film with PET-MAD, 16 runs (147 atoms): 2,376 to 3,524 s each on 4 vCPUs (AMD EPYC).", "relaxation of the sheet on the film with PET-MAD and D3, 16 runs (183 atoms): 466 to 1,079 s each on 4 vCPUs (AMD EPYC).", "r²SCAN+rVV10 relaxation of the stack in our DFT code, 16 runs (183 atoms): 92 to 202 s each on 16 vCPUs (AMD EPYC, Intel Xeon)."]}